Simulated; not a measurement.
{"formula": "Hg3Se2S", "space_group": "Cc", "property": "lattice thermal conductivity", "of": {"temperature_K": 300}, "method": {"name": "the phonons' Boltzmann equation with three-phonon, four-phonon and isotope scattering but none by electrons, and wave-like tunnelling between branches, on forces from r²SCAN+rVV10", "program": "The DFT code, phono3py 4.13 and FourPhonon 1.3, with our own scripts for the force constants", "known_error": "In our tests near 300 K, some in PBEsol, crystals that were too anharmonic for this method or had imaginary modes came out at 0.3 to 4 times the measured value."}, "notes": ["Se and S are ordered here on sites with like surroundings, over which a real sample may mix them at random. The conductivity is the ordered model's. Scattering by disorder is left out, so the disordered alloy's may be several times lower, above all where it mixes unlike masses.", "An element's sites are numbered in the order in which the structure lists them.", "The supercells' electrons are smeared by 0.2 eV, which weakens any anomaly that comes from the Fermi surface.", "Wavevectors q are in the reciprocal axes of the conventional cell. After ≡ comes the shortest equivalent one.", "The values leave out spin–orbit coupling."], "caution": "Some of these results are doubtful; see the notes after them.", "structure": {"cell": {"a": 7.42, "b": 12.857, "c": 7.419, "beta": 109.44}, "sites": [["Hg", "4a", 0, 0.0778, 0], ["Hg", "4a", 0.0017, 0.2431, 0.5148], ["Hg", "4a", 0.0131, 0.4165, 0.0179], ["Se", "4a", 0.3795, 0.0848, 0.1369], ["Se", "4a", 0.3805, 0.2529, 0.6354], ["S", "4a", 0.3791, 0.4192, 0.1351]], "relaxed_in": "r²SCAN+rVV10", "starting_structure": "a calculated one from the Alexandria database"}, "values": {"conductivity_W_per_m_K": null}, "ground_state": {"method": "r²SCAN+rVV10", "program": "dft", "energy_above_hull_meV_per_atom": 32, "magnetic_order": "none"}, "notes_on_the_results": {"notes": ["The conductivity isn't settled, since at 300 K the calculated widths of its phonons are on average 30.1% of their frequencies, counting none as over 100%, and we trust this perturbation theory only up to 8%. Without four-phonon scattering, whose calculated rates are unsure once they are so high, the mean width would be 9.4%. The fitted force constants give no imaginary phonon.", "The solution itself came to 0.32 W/(m K), as a mean over directions. That and the figures below may be far off, and count as no values. In our tests, crystals that were too anharmonic mostly came out at 0.4 to 0.9 times their measured conductivities, but CuI at 4 times. The force constants were fitted to the forces in 142 randomly displaced supercells, without the long-range forces of Born charges, which need a gap.", "By direction, the solution came to 0.32 W/(m K) along a, 0.32 along b and 0.33 along c.", "In r²SCAN+rVV10 the crystal has no gap, or one of under 0.1 eV. Heat that electrons carry, which is most of a good metal's, is left out, and so is their scattering of phonons. In our test, InAs, InSb and black phosphorus, whose calculated gaps are under 0.1 eV, came within 13% of their measured conductivities. Cu, TiC and θ-TaN came within 15% of the lattice's part in published calculations that have that scattering, but W was 4 times as high. Al was about 2 to 3.5 times as high as published even without it. TiN, HfN, TaC and NbC, which were checked for their high values, were 4 to 9 times as high as published lattice parts.", "The heat capacity is 1.43 MJ/(m³ K). In displacements as large as classical thermal motion's, the cubic forces are 28% of the harmonic ones. The strongest bonds set that figure, which says little of a loosely held atom. Over all the modes, most of which carry little heat, the phonons' widths are on average 30.1% of their frequencies, and would be 9.4% without four-phonon scattering. Four-phonon collisions make 52% of the scattering of those that carry the heat.", "Half of the heat is carried by phonons below 63 cm⁻¹, and nine tenths below 86, in a spectrum that reaches 266 and whose widest gap runs from 179 to 230. Half is carried by free paths of over 2.0 nm, in modes that hold 2.2% of the heat capacity. Half is carried by phonons that are faster than 1.4 km/s, and half by those that live longer than 1.4 ps. These medians follow whichever modes still carry the heat, so more scattering can raise them.", "By frequency, in steps of 10 cm⁻¹ from zero, the shares of the heat are 7, 6, 5, 2, 8, 16, 19, 16, 14 and 2%, with 4% above 100. By branch, counted from the lowest at each wavevector, the first 6 carry 6, 5, 1, 1, 1 and 1%, and the other 30 together 87%.", "These are the 8 modes with the largest shares of the heat on this mesh of 810 wavevectors, each with its number of equivalent wavevectors, its frequency, speed and lifetime, and their joint share: branch 1 at q = (0, 1/5, 1/9), ×4, 8 cm⁻¹, 1.4 km/s, 5.7 ps, 0.8%; branch 1 at q = (0, 0, 1/9), ×2, 5 cm⁻¹, 1.3 km/s, 9.2 ps, 0.7%; branch 2 at q = (1/9, 0, 0), ×2, 6 cm⁻¹, 1.1 km/s, 14 ps, 0.7%; branch 2 at q = (0, 0, 1/9), ×2, 6 cm⁻¹, 1.1 km/s, 10 ps, 0.6%; branch 2 at q = (0, 1/5, 0), ×2, 7 cm⁻¹, 1.3 km/s, 7.2 ps, 0.6%; branch 13 at q = (1/9, 3/5, −1/9), ×4, 49 cm⁻¹, 2.5 km/s, 1.6 ps, 0.5%; branch 13 at q = (2/9, 3/5, 0), ×4, 52 cm⁻¹, 2.3 km/s, 1.9 ps, 0.5%; branch 2 at q = (1/9, 1/5, 0), ×4, 10 cm⁻¹, 1.3 km/s, 4.3 ps, 0.5%. The modes nearest Γ also stand for the longer waves that the mesh misses, so their shares, and those of the lowest frequencies, depend on the mesh. The four-phonon rates are sampled at random, so the lifetime and share of a mode that is scattered mostly that way can be far off.", "It would be 69% higher without four-phonon scattering, the same with one isotope of each element, and the same by relaxation times, which treat every collision as resisting the flow. Tunnelling between modes gives 61% of it, or 0.20 W/(m K), which is left out of the shares of the heat above. In grains of 100 nm, whose walls scatter every phonon, it is 0.32 W/(m K), or 100% as much. That includes 0.20 W/(m K) of tunnelling, which was calculated again with the walls' scattering added to the modes' widths. Of the heat in those grains, tunnelling aside, half is carried below 63 cm⁻¹ and nine tenths below 86, and the lowest three branches carry 11%. With tunnelling, the conductivity within such a grain is 0.32 W/(m K) along a, 0.32 along b and 0.32 along c. Tunnelling isn't calculated again for the mean values without four-phonon scattering and with one isotope of each element, but is held at 0.20 W/(m K).", "By the fitted force constants, the lowest optical mode at Γ is 16 cm⁻¹, with 86% of its kinetic energy on Hg (53% on Hg2 and 20% on Hg3) and 13% on Se; and the lowest mode of the waves that double the cell, at the zone-boundary point q = (1, 0, 0) ≡ (0, 1, 0), is 7 cm⁻¹, moving the atoms mostly along b, with 88% of its kinetic energy on Hg (33% on Hg1 and 31% on Hg2) and 11% on Se. Under 40 cm⁻¹ the fit can be off by tens of cm⁻¹, and can hide a weak instability. A mode can be low because its atoms are heavy, so these shares needn't show which atom is held most loosely.", "At 300 K its phonons are strongly damped. Heat then also shifts their frequencies, which is left out, and can change the value by a third or more. This cell is nearly made up of copies of a smaller one, whose branches it folds together, so tunnelling's share isn't settled. In our test, on structures that a learned potential relaxed and with its forces, practically pure MgO, Si and AlN in cells of 16 to 64 atoms got 11 to 25% less conductivity than in their own cells, and up to 22% of it counted as tunnelling, against under 1%.", "Its harmonic spectrum, by frozen waves, leaves it unsettled whether any mode is imaginary.", "The remaining notes are on the crystal's structure and ground state.", "The ground state's bands, in r²SCAN+rVV10, touch or overlap only slightly, and that functional can close a real gap."]}, "run_times": {"this_property": ["Drawing of randomly displaced supercells: 1 s on 4 vCPUs (Intel Xeon).", "r²SCAN+rVV10 single point, 146 runs: from 21 s (36 atoms, 24 k-points) to 2.0 min (60 atoms, 24 k-points) on 16 vCPUs (AMD EPYC), summing to 2.0 h.", "phono3py and FourPhonon, phonon Boltzmann transport with three-phonon scattering and randomly sampled four-phonon processes, after a fit of force constants to given forces (12 atoms, 810 three-phonon q-points): 8.1 min on 16 vCPUs (AMD EPYC).", "Together these used 35 vCPU-hours."]}}